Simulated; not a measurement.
{"series": "Exchange of hydroxide, oxide or water for Cl⁻, and a proton, to give M(IV) with 3 × chloride, at a net charge of 0", "what_changes": "the element M", "about": "These values are gathered from the members' own records, and the series may have further members that aren't given here. A pair of members is compared in the methods that have both. The methods disagree on it if two put it in opposite orders, each by more than any stated margin, and it's otherwise too close to tell if one is within that margin. Signs are counted likewise. A percentage is null where the mean size is within the margin. Agreement between methods doesn't show that they're right.", "quantities": [{"quantity": "log₁₀ K of exchange, with 12 outer waters", "methods_and_checks": ["Single points in def2-TZVPD and SMD water, with any CCSD(T) in a local approximation (DLPNO) and near its basis limit, on B3LYP-D4's structures and vibrations of the lowest forms that a learned potential proposed, at 25 °C. Any CCSD(T) has ωB97M-V's outer waters. All methods share their arrangements, which scatter by about 6 kJ/mol a solute, so small differences between members may be chance. We found too few measured constants of this sort to check it. As a rough guide, this is the check of our binding constants. Against 553 binding constants that were measured, or follow from measured constants, ωB97M-V's values with 12 outer waters were 2.5 powers of ten off on average (50% of their mean size), with a mean error of +1.8.", {"for": ["Ti"], "about": "The local approximation can err more for a metal's oxo ions than for other species. On seven such reactions it was within 0.04 eV of canonical CCSD(T) for four, and off by 1.0, 2.2 and 2.3 powers of ten for the rest, the last being for HMnO₄'s pKa with no outer waters, which it puts at −2.0 against the canonical −4.3 (about 50% off)."}], "members": [{"member": "Ti", "note": "[TiOCl₂(H₂O)₃] + Cl⁻ + H⁺ ⇌ [TiCl₃(OH)(H₂O)₂] + H₂O. Its record lists a doubt.", "ωB97M-V": -3.2, "PBE0-D3(BJ)": -3.4, "r²SCAN-D4": -3.3}, {"member": "Ge", "note": "[GeCl₂(OH)₂(H₂O)] + Cl⁻ + H⁺ ⇌ [GeCl₃(OH)] + 2 H₂O. Its record lists a doubt.", "ωB97M-V": -7.6, "PBE0-D3(BJ)": -7.0, "r²SCAN-D4": -9.8, "CCSD(T)": -4.4}, {"member": "Zr", "note": "[ZrCl₂(OH)₂(H₂O)₂] + Cl⁻ + H⁺ ⇌ [ZrCl₃(OH)(H₂O)₂] + H₂O.", "ωB97M-V": -0.3, "PBE0-D3(BJ)": -0.4, "r²SCAN-D4": -1.5, "CCSD(T)": 2.0}, {"member": "Mo", "note": "[MoOCl₂(H₂O)₃] + Cl⁻ + H⁺ ⇌ [MoCl₃(OH)(H₂O)₂] + H₂O.", "ωB97M-V": -3.2, "PBE0-D3(BJ)": 0.3, "r²SCAN-D4": 2.1}, {"member": "Sn", "note": "[SnCl₂(OH)₂(H₂O)₂] + Cl⁻ + H⁺ ⇌ [SnCl₃(OH)(H₂O)₂] + H₂O.", "ωB97M-V": 3.4, "PBE0-D3(BJ)": 3.7, "r²SCAN-D4": 2.1, "CCSD(T)": 4.7}, {"member": "Te", "note": "[TeCl₂(OH)₂(H₂O)] + Cl⁻ + H⁺ ⇌ [TeCl₃(OH)(H₂O)] + H₂O.", "ωB97M-V": -3.8, "PBE0-D3(BJ)": -2.3, "r²SCAN-D4": -3.0, "CCSD(T)": -2.1}, {"member": "Hf", "note": "[HfCl₂(OH)₂(H₂O)₂] + Cl⁻ + H⁺ ⇌ [HfCl₃(OH)(H₂O)₂] + H₂O.", "ωB97M-V": -0.4, "PBE0-D3(BJ)": -0.9, "r²SCAN-D4": -1.2, "CCSD(T)": 1.3}, {"member": "Pt", "note": "[PtCl₂(OH)₂(H₂O)₂] + Cl⁻ + H⁺ ⇌ [PtCl₃(OH)(H₂O)₂] + H₂O.", "ωB97M-V": 4.9, "PBE0-D3(BJ)": 4.4, "r²SCAN-D4": 2.8, "CCSD(T)": 6.8}]}, {"quantity": "log₁₀ K of exchange, with no outer waters", "methods_and_checks": ["Single points in def2-TZVPD and SMD water, with any CCSD(T) in a local approximation (DLPNO) and near its basis limit, on B3LYP-D4's structures and vibrations of the lowest forms that a learned potential proposed, at 25 °C. Each species' form was chosen by ωB97M-V, allowing for outer waters, and so needn't be its lowest without them, or in another method. We found too few measured constants of this sort to check it. As a rough guide, this is the check of our binding constants. Against 553 binding constants that were measured, or follow from measured constants, ωB97M-V's values with no outer waters were 9.3 powers of ten off on average (185% of their mean size), with a mean error of +9.3.", {"for": ["Ti"], "about": "The local approximation can err more for a metal's oxo ions than for other species. On seven such reactions it was within 0.04 eV of canonical CCSD(T) for four, and off by 1.0, 2.2 and 2.3 powers of ten for the rest, the last being for HMnO₄'s pKa with no outer waters, which it puts at −2.0 against the canonical −4.3 (about 50% off)."}], "members": [{"member": "Ti", "note": "[TiOCl₂(H₂O)₃] + Cl⁻ + H⁺ ⇌ [TiCl₃(OH)(H₂O)₂] + H₂O. Its record lists a doubt.", "ωB97M-V": 1.4, "PBE0-D3(BJ)": 6.2, "r²SCAN-D4": 5.8, "LC-ωPBE-D3(BJ)": 3.6}, {"member": "Ge", "note": "[GeCl₂(OH)₂(H₂O)] + Cl⁻ + H⁺ ⇌ [GeCl₃(OH)] + 2 H₂O. Its record lists a doubt.", "ωB97M-V": 4.1, "PBE0-D3(BJ)": 8.1, "r²SCAN-D4": 5.4, "LC-ωPBE-D3(BJ)": 8.4, "CCSD(T)": 8.9}, {"member": "Zr", "note": "[ZrCl₂(OH)₂(H₂O)₂] + Cl⁻ + H⁺ ⇌ [ZrCl₃(OH)(H₂O)₂] + H₂O.", "ωB97M-V": 3.3, "PBE0-D3(BJ)": 6.9, "r²SCAN-D4": 5.5, "CCSD(T)": 7.3}, {"member": "Mo", "note": "[MoOCl₂(H₂O)₃] + Cl⁻ + H⁺ ⇌ [MoCl₃(OH)(H₂O)₂] + H₂O.", "ωB97M-V": 2.0, "PBE0-D3(BJ)": 9.5, "r²SCAN-D4": 10.7, "LC-ωPBE-D3(BJ)": 8.2}, {"member": "Sn", "note": "[SnCl₂(OH)₂(H₂O)₂] + Cl⁻ + H⁺ ⇌ [SnCl₃(OH)(H₂O)₂] + H₂O.", "ωB97M-V": 8.0, "PBE0-D3(BJ)": 11.5, "r²SCAN-D4": 9.9, "LC-ωPBE-D3(BJ)": 11.2, "CCSD(T)": 11.0}, {"member": "Te", "note": "[TeCl₂(OH)₂(H₂O)] + Cl⁻ + H⁺ ⇌ [TeCl₃(OH)(H₂O)] + H₂O.", "ωB97M-V": 1.2, "PBE0-D3(BJ)": 5.6, "r²SCAN-D4": 4.4, "LC-ωPBE-D3(BJ)": 4.1, "CCSD(T)": 4.6}, {"member": "Hf", "note": "[HfCl₂(OH)₂(H₂O)₂] + Cl⁻ + H⁺ ⇌ [HfCl₃(OH)(H₂O)₂] + H₂O.", "ωB97M-V": 3.9, "PBE0-D3(BJ)": 7.2, "r²SCAN-D4": 5.7, "LC-ωPBE-D3(BJ)": 7.4, "CCSD(T)": 7.1}, {"member": "Pt", "note": "[PtCl₂(OH)₂(H₂O)₂] + Cl⁻ + H⁺ ⇌ [PtCl₃(OH)(H₂O)₂] + H₂O.", "ωB97M-V": 9.6, "PBE0-D3(BJ)": 12.9, "r²SCAN-D4": 11.2, "LC-ωPBE-D3(BJ)": 12.8, "CCSD(T)": 13.2}]}, {"quantity": "the product's shortest bond from the centre to that ligand, in Å", "methods_and_checks": ["B3LYP-D4 in C-PCM water, with no outer waters. Each species' form was chosen by ωB97M-V, allowing for outer waters, and so needn't be its lowest without them, or in another method."], "members": [{"member": "Ti", "note": "In [TiCl₃(OH)(H₂O)₂].", "B3LYP-D4": 2.271}, {"member": "Ge", "note": "In [GeCl₃(OH)].", "B3LYP-D4": 2.142}, {"member": "Zr", "note": "In [ZrCl₃(OH)(H₂O)₂].", "B3LYP-D4": 2.44}, {"member": "Mo", "note": "In [MoCl₃(OH)(H₂O)₂].", "B3LYP-D4": 2.365}, {"member": "Sn", "note": "In [SnCl₃(OH)(H₂O)₂].", "B3LYP-D4": 2.41}, {"member": "Te", "note": "In [TeCl₃(OH)(H₂O)].", "B3LYP-D4": 2.436}, {"member": "Hf", "note": "In [HfCl₃(OH)(H₂O)₂].", "B3LYP-D4": 2.444}, {"member": "Pt", "note": "In [PtCl₃(OH)(H₂O)₂].", "B3LYP-D4": 2.297}]}]}